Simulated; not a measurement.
{"formula": "LaSiBO5", "space_group": "P3_121", "property": "refractive index and optical absorption", "method": {"name": "r²SCAN by independent particles, moved to HSE06's gap, without excitons, local fields, phonons or spin–orbit coupling", "program": "dft", "known_error": "In our tests on 54 crystals with direct gaps over 1.2 eV, it missed the refractive index measured below the gap by 3% on average, while Abbe numbers were about a quarter too high, and absorption near the edge was often only half the measured."}, "notes": ["r²SCAN misplaces the f levels of La, so the transitions from or to them are unreliable.", "The onsets share the error of HSE06's gap. In our tests on 19 crystals other than halides to which it gave over 6 eV, HSE06 missed the measured gap, mostly an edge of absorption, by 0.65 eV on average, and was usually too narrow.", "The remaining notes are on the crystal's structure and ground state.", "The gap in r²SCAN is typically 20 to 30% too narrow, by our tests."], "structure": {"cell": {"a": 6.839, "c": 6.797}, "sites": [["La", "3a", 0.3981, 0, "1/3"], ["Si", "3b", 0.4165, 0, "5/6"], ["B", "3a", 0.8917, 0, "1/3"], ["O", "3b", 0.9607, 0, "5/6"], ["O", "6c", 0.1371, 0.6042, 0.3308], ["O", "6c", 0.1526, 0.3434, 0.0289]], "relaxed_in": "r²SCAN", "starting_structure": "a measured one from the Crystallography Open Database"}, "values": {"refractive_index_at_long_wavelengths": 1.73, "electronic_permittivity": 2.99, "refractive_index_at_589_nm": 1.74, "refractive_index_at_589_nm_by_polarisation": {"across c": 1.74, "along c": 1.75}, "birefringence_at_long_wavelengths": 0.006, "birefringence_at_589_nm": 0.006, "abbe_number": 76, "onset_of_direct_absorption_at_1_per_μm_eV": 7.17, "onset_above_band_gap_eV": 0.07, "onset_of_direct_absorption_at_10_per_μm_eV": 7.93, "direct_absorption_at_589_nm_per_μm": 0, "efficiency_of_an_ideal_solar_cell_0.5_μm_thick_by_direct_absorption_percent": 0.0}, "ground_state": {"method": "r²SCAN", "program": "dft", "energy_above_hull_meV_per_atom": 0, "magnetic_order": "none"}, "notes_on_the_results": {"notes": ["Every transition is moved up by 2.04 eV, which makes the least direct gap 7.10 eV, as in HSE06. That is also its band gap.", "The transition across r²SCAN's least direct gap, at Γ, is weak: its Kane energy 2|p|²/m is 0.04 eV, as a mean over polarisations (0.00 across c and 0.12 along c). That is summed over the 3 transitions within about 0.03 eV of the lowest. The first transition at that point whose mean Kane energy is 1 eV or more lies 1.89 eV higher.", "The polarisations' onsets lie close together: their spread, from where one reaches 1 per μm to where all do, is 0.01 eV.", "Up to 14 eV, the mean ε₂, smoothed, has a peak of 4.5 at 11.0 eV.", "The remaining notes are on the crystal's structure and ground state.", "The crystal's relaxation began in space group P3_1 with 24 atoms in the primitive cell, and ended within 0.03 Å of the higher symmetry of space group P3_121."]}, "run_times": {"this_property": ["HSE06 single point with band energies (24 atoms, 18 k-points, bands at 5 k-points): 55 s on 16 vCPUs (AMD EPYC).", "r²SCAN single point with independent-particle optics, 2 runs (24 atoms, 4×4×4 k-mesh): 37 s (1 k-point for the optics, 78 empty bands) and 7.1 min (100 empty bands) on 4 vCPUs.", "Together these used 46 vCPU-minutes."]}}